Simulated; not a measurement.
{"formula": "MnSbSe2", "space_group": "P2_1/m", "property": "Bader charges", "method": {"name": "r²SCAN+rVV10, with Bader's analysis of the density", "program": "our DFT code", "known_error": "In our tests on over 100 crystals, our DFT code's and VASP's mean charges of an element differed by 0.01 e in the median, and by about 0.3 e at most, in perchlorates, where our DFT code's match a calculation with all the electrons."}, "notes": ["Sites are numbered by element in the order of the structure's list, and are given only where an element's atoms differ by 0.05 e or more.", "A Bader charge is not an oxidation state: in a salt it's usually smaller, and in an alloy it also counts how the atoms share the space.", "Our own script averages the atoms' charges, and gives any maximum of the density on a bond between two like atoms of a non-metal or metalloid to those atoms.", "Electrons between the atoms, as in an electride, count as an atom's unless the density has a maximum there.", "The values leave out spin–orbit coupling.", "The remaining notes are on the crystal's structure and ground state.", "Without a U, r²SCAN+rVV10 can turn an insulating sulfide or selenide with moments into a metal, as r²SCAN did GaV₄S₈ in our tests, though most such metals had no gap in HSE06 either.", "r²SCAN+rVV10 can give a metal moments that are too large, or that the real one lacks, and can choose the wrong order."], "caution": "The crystal's structure or ground state is in some doubt; see the notes after the results.", "values": {"mean_charges_e": {"Mn": 1.16, "Sb": 0.37, "Se": -0.76}, "charges_of_unlike_sites_e": {"Se1": -0.7, "Se2": -0.82}, "mean_basin_volumes_Å3": {"Mn": 11.2, "Sb": 32.0, "Se": 28.1}}, "structure": {"cell": {"a": 6.181, "b": 3.885, "c": 8.464, "beta": 102.28}, "sites": [["Mn", "2e", 0.2146, 0.25, 0.4925], ["Sb", "2e", 0.3461, 0.25, 0.0359], ["Se", "2e", 0.5404, 0.25, 0.3466], ["Se", "2e", 0.9648, 0.25, 0.6849]], "relaxed_in": "r²SCAN+rVV10", "starting_structure": "a calculated one from the Alexandria database"}, "ground_state": {"method": "r²SCAN+rVV10", "program": "our DFT code", "energy_above_hull_meV_per_atom": 87, "magnetic_order": "antiferromagnetic"}, "notes_on_the_results": {"notes": ["The remaining notes are on the crystal's structure and ground state.", "Against the structure on which the magnetic orders were first compared, the lowest one's relaxation strains the crystal by up to 1.4% and shifts atoms by up to 0.07 Å."]}, "run_times": {"this_property": ["Our DFT code, r²SCAN+rVV10 single point with Bader charges (16 atoms, 216 k-points, spin-polarised): 2.0 min on 16 vCPUs (Intel Xeon)."]}}